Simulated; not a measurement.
{"formula": "Sc4ZrAu5", "space_group": "Pmmm", "property": "electric field gradients and quadrupole couplings", "method": {"name": "r²SCAN", "program": "dft", "known_error": "In our tests on 74 crystals, none a known magnet or with a U, 83 quadrupole couplings lay typically 10% from the measured ones, but small ones can be far off, and in four salts with nearly degenerate d orbitals Fe's Mössbauer splittings were mostly 1.6 to 3 times too large."}, "notes": ["Spin–orbit coupling is left out, which can move the gradients at and beside Au. In our tests it moved some heavy elements' by next to nothing, and Bi's in Bi₂Se₃ by over half.", "The gradients are those of the magnetic state, whose order, uneven filling of the orbitals or slight distortion can give a site a gradient or an asymmetry that the structure's symmetry forbids. An NQR line leaves out the hyperfine field of that order, which would split it.", "The remaining notes are on the crystal's structure and ground state.", "r²SCAN can give a metal moments that are too large, or that the real one lacks, and can choose the wrong order."], "caution": "Some of these results are doubtful; see the notes after them.", "values": {"sites": null}, "structure": {"cell": {"a": 3.373, "b": 6.769, "c": 17.057}, "sites": [["Sc", "4u", 0, 0.2403, 0.2018], ["Sc", "4u", 0, 0.2536, 0.4007], ["Zr", "2m", 0, 0.2726, 0], ["Au", "1d", 0.5, 0, 0.5], ["Au", "1h", 0.5, 0.5, 0.5], ["Au", "2s", 0.5, 0, 0.0924], ["Au", "2s", 0.5, 0, 0.3084], ["Au", "2t", 0.5, 0.5, 0.1165], ["Au", "2t", 0.5, 0.5, 0.2959]], "relaxed_in": "r²SCAN", "starting_structure": "a calculated one from the Alexandria database"}, "ground_state": {"method": "r²SCAN", "program": "dft", "energy_above_hull_meV_per_atom": 18, "magnetic_order": "ferromagnetic", "kind_of_order_is_decided_in_this_method": false}, "notes_on_the_results": {"notes": ["The gradients are for atoms at rest. Vzz is the tensor's principal value of largest size, in 10²¹ V/m², and η its asymmetry. C_Q is the size of eQVzz/h, for ¹⁹⁷Au, which has spin 3/2 and Q = +547 mb (Stone, IAEA, INDC(NDS)-0833, 2021). A site's number counts its element's sites in the structure's order. None is given as a value, since a gradient at Au didn't settle.", "At Au1, Vzz = −6.09 along c (towards a neighbouring Au) and η = 0.34, so ¹⁹⁷Au has C_Q = 80.5 MHz and its NQR line at 41.0 MHz. A coarser mesh of k-points changes it by 13%.", "At Au2, Vzz = +6.74 along c and η = 0.11, so ¹⁹⁷Au has C_Q = 89.2 MHz and its NQR line at 44.7 MHz. A coarser mesh of k-points changes it by 24%.", "At Au3, Vzz = +2.94 along a and η = 0.91, so ¹⁹⁷Au has C_Q = 38.8 MHz and its NQR line at 21.9 MHz. A coarser mesh of k-points changes it by 10%.", "The gradient at Au4 didn't settle, since its Vzz of about +0.71 changes by 0.67 on a coarser mesh of k-points.", "At Au5, Vzz = −12.1 along c (towards a neighbouring Au) and η = 0.18, so ¹⁹⁷Au has C_Q = 160 MHz and its NQR line at 80.2 MHz.", "At Au6, Vzz = −9.27 along c (towards a neighbouring Au) and η = 0.14, so ¹⁹⁷Au has C_Q = 123 MHz and its NQR line at 61.5 MHz. A coarser mesh of k-points changes it by 5%.", "By Löwdin's projections, Au2's d orbitals hold 9.60 electrons, and dxy + dx²−y² − (dxz + dyz)/2 − dz² is −0.01, with z along the axis of Vzz; Au5's d orbitals hold 9.56 electrons, and dxy + dx²−y² − (dxz + dyz)/2 − dz² is +0.01, with z along the axis of Vzz; Au6's d orbitals hold 9.60 electrons, and dxy + dx²−y² − (dxz + dyz)/2 − dz² is +0.01, with z along the axis of Vzz. These counts move charge from anions to cations, so they compare only between sites with like neighbours, and to about 0.03 electron. A positive imbalance makes Vzz more positive, but uneven p orbitals, which aren't counted, often outweigh it.", "Vzz at other sites: Sc1 −0.48, Sc2 +0.14, Zr −1.34 (with η = 0.81, so of unsure sign).", "At another element's site that isn't called unsure, a coarser mesh of k-points may change the gradient by up to a quarter, or by 0.04 × 10²¹ V/m² where it is small.", "The remaining notes are on the crystal's structure and ground state.", "The crystal's relaxation began in space group P4/mmm with 10 atoms in the primitive cell, and didn't keep that symmetry.", "The magnetic order is undecided, since the lowest states are too close to rank with confidence."]}, "run_times": {"this_property": ["r²SCAN single point with electric field gradients, 2 runs (40 atoms, spin-polarised, 800 eV cutoff): 11 min (84 k-points) and 56 min (132 k-points) on 16 vCPUs (AMD EPYC).", "r²SCAN single point (40 atoms, 128 k-points, spin-polarised): 6.1 min on 16 vCPUs (AMD EPYC).", "Together these used 20 vCPU-hours."]}}